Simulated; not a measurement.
{"material": "amorphous Lu₀.₆Si₀.₄O₁.₇ on GaN", "family": "amorphous insulators on GaN and silicon carbide", "design": {"channel": "GaN", "host": "Lu", "guest": "Si", "share": 0.4, "nitrogen": 0}, "what": "one cell of amorphous Lu₀.₆Si₀.₄O₁.₇", "formula": "Lu24O68Si16", "method": "Quenched from the melt with the learned potential PET-MAD, which also gave the vibrations, and relaxed with its cell in r²SCAN (our DFT code). The gap with vibrations is from one snapshot, so its difference from the gap at rest is noisy. A gap is at Γ. It passes over one filled level for every 20 anions, and up to as many empty ones that are spread over fewer than ten atoms. The optical permittivity is from r²SCAN in VASP.", "check_against_measurements": {"summary": "Barriers for holes were compared with 18 photoemission values from three groups, mostly of simple oxides on GaN. A change of insulator within one group's values was 0.63 eV off, against 1.03 eV for predicting no change, but among the metal oxides alone it was hardly better than predicting no change. Barriers for electrons failed the same check (1.6 eV off, no better than no change), and oxynitrides, the interface's own dipole and the other properties are unchecked.", "properties": {"barrier for holes": {"bar": "missed, with an error in a change of 0.63 eV, where 0.5 was allowed and predicting no change gives 1.03", "least_change_taken_as_resolved": "0.65 eV"}}, "failed": {"barrier for electrons": "an error in a change of 1.63 eV, against a bar of 0.50 and 1.60 for predicting no change"}}, "known_limit": "Against 12 measured cases on GaN and SiC, ten of this method's conduction edges were within about 0.8 eV, as often high as low. MgO's was about 3 eV too low, and that of an oxide of Al and Ti 1.5 eV too high. So a change in the barrier for electrons between insulators was no better than predicting none.", "caveats": ["By our own rule, a cell is partly crystallised if its cations' strongest Bragg peak is over half a perfect crystal's. Glassy ones have 0.15 to 0.4 of it, and some lie between.", "The hybrid's gaps of these glasses can miss those of real films by about 2 eV either way. Silica's is 9.9 eV against a measured 8.9 (Afanas'ev and Stesmans, 2000), and MgO's barriers on GaN are 2.3 eV for holes and 0.1 for electrons, against a measured 1.2 and 2.8 (Supardan and colleagues, 2019)."], "quench_ps": 14.1, "partly_crystallised": false, "density_g_cm3": 6.512, "optical_permittivity_zz": 3.046, "gap_ev": {"r2scan": 4.742, "hse06": 5.894, "dielectric_dependent_pbe0": 7.402, "dielectric_dependent_pbe0_with_vibrations": 7.072}, "cations": {"Lu": {"anions_around": 6.458, "median_bond_angstrom": 2.258}, "Si": {"anions_around": 4.0, "median_bond_angstrom": 1.627}}, "largest_force_left_ev_angstrom": 0.021, "structure_from_learned_potential": {"lattice_angstrom": [[11.359, 0.0, 0.0], [0.0, 11.359, 0.0], [0.0, 0.0, 11.359]], "sites_fractional": [["Lu", 0.717, 0.6869, 0.592], ["O", 0.6116, 0.1542, 0.8871], ["O", 0.8887, 0.6047, 0.6332], ["Lu", 0.2585, 0.2678, 0.9956], ["Si", 0.4482, 0.1216, 0.442], ["O", 0.7196, 0.5432, 0.1361], ["O", 0.3649, 0.7809, 0.9582], ["Si", 0.5864, 0.7413, 0.366], ["O", 0.06, 0.4436, 0.2297], ["O", 0.0172, 0.7192, 0.2626], ["O", 0.2703, 0.6802, 0.6218], ["O", 0.0255, 0.2305, 0.1745], ["O", 0.3701, 0.4078, 0.672], ["O", 0.9196, 0.1172, 0.6896], ["Si", 0.9593, 0.3586, 0.1614], ["Lu", 0.0485, 0.4465, 0.8728], ["Si", 0.4344, 0.3156, 0.7685], ["O", 0.9339, 0.4189, 0.0351], ["Lu", 0.5103, 0.0698, 0.748], ["Lu", 0.1914, 0.2198, 0.2932], ["O", 0.5972, 0.896, 0.1225], ["Lu", 0.4125, 0.5108, 0.2596], ["Lu", 0.6919, 0.2079, 0.2911], ["Si", 0.33, 0.8967, 0.886], ["O", 0.3137, 0.097, 0.394], ["O", 0.3049, 0.1503, 0.1439], ["O", 0.9374, 0.992, 0.9023], ["Si", 0.9574, 0.7765, 0.1477], ["O", 0.9919, 0.7552, 0.4842], ["O", 0.1713, 0.438, 0.0213], ["O", 0.1837, 0.9117, 0.884], ["O", 0.5358, 0.087, 0.3316], ["Lu", 0.0863, 0.0791, 0.8222], ["Lu", 0.3741, 0.8279, 0.5846], ["O", 0.4591, 0.2551, 0.4765], ["Si", 0.7187, 0.9037, 0.1978], ["O", 0.6738, 0.637, 0.4101], ["O", 0.8815, 0.374, 0.6252], ["O", 0.1171, 0.1166, 0.0015], ["Si", 0.6089, 0.4548, 0.1061], ["Lu", 0.8107, 0.588, 0.9753], ["O", 0.817, 0.8041, 0.165], ["Lu", 0.003, 0.8016, 0.8861], ["Lu", 0.0827, 0.6558, 0.6537], ["Si", 0.6683, 0.2233, 0.9967], ["Si", 0.2631, 0.9666, 0.3403], ["O", 0.3728, 0.0078, 0.971], ["Lu", 0.2785, 0.5158, 0.5362], ["O", 0.6407, 0.6962, 0.9528], ["O", 0.2635, 0.8784, 0.4481], ["Si", 0.1861, 0.4733, 0.1601], ["Lu", 0.0167, 0.4085, 0.4895], ["Lu", 0.2078, 0.9826, 0.0917], ["O", 0.027, 0.8922, 0.0997], ["Lu", 0.5473, 0.4027, 0.551], ["O", 0.7563, 0.1076, 0.4321], ["O", 0.6811, 0.0777, 0.6598], ["O", 0.7847, 0.0294, 0.197], ["O", 0.9097, 0.5502, 0.389], ["O", 0.1379, 0.109, 0.6325], ["O", 0.4754, 0.0262, 0.5485], ["O", 0.8552, 0.4784, 0.8276], ["O", 0.3854, 0.9161, 0.755], ["O", 0.0694, 0.6314, 0.8334], ["O", 0.4057, 0.3371, 0.9043], ["O", 0.4365, 0.5156, 0.4445], ["O", 0.0116, 0.8394, 0.6908], ["O", 0.6073, 0.1786, 0.1175], ["O", 0.493, 0.5333, 0.0822], ["O", 0.192, 0.3347, 0.4623], ["Si", 0.8258, 0.4877, 0.689], ["O", 0.8207, 0.7488, 0.8445], ["O", 0.84, 0.3392, 0.2401], ["Si", 0.9453, 0.8632, 0.5661], ["Si", 0.6793, 0.784, 0.8442], ["O", 0.8026, 0.8578, 0.5692], ["O", 0.5016, 0.6951, 0.2637], ["O", 0.5842, 0.3947, 0.2356], ["O", 0.3435, 0.925, 0.2272], ["O", 0.672, 0.8571, 0.33], ["O", 0.1152, 0.4566, 0.652], ["O", 0.3631, 0.1896, 0.7383], ["O", 0.6977, 0.3442, 0.4451], ["O", 0.6884, 0.5058, 0.6499], ["O", 0.5632, 0.2964, 0.7105], ["O", 0.6547, 0.3678, 0.0015], ["Lu", 0.7476, 0.4863, 0.3215], ["Lu", 0.6606, 0.9708, 0.5003], ["O", 0.8066, 0.1806, 0.9854], ["O", 0.9865, 0.9844, 0.5061], ["O", 0.2523, 0.5907, 0.1981], ["O", 0.1198, 0.5802, 0.4448], ["Lu", 0.2154, 0.2799, 0.6522], ["O", 0.1458, 0.022, 0.2773], ["Lu", 0.779, 0.06, 0.8262], ["Lu", 0.4998, 0.7276, 0.0692], ["Si", 0.0083, 0.1076, 0.5732], ["Lu", 0.4707, 0.0492, 0.1413], ["O", 0.279, 0.3696, 0.206], ["O", 0.9584, 0.6845, 0.0398], ["O", 0.6109, 0.7496, 0.7243], ["O", 0.9771, 0.2169, 0.4886], ["Lu", 0.7806, 0.2216, 0.5728], ["O", 0.136, 0.2745, 0.829], ["O", 0.6585, 0.9238, 0.862], ["Si", 0.0107, 0.6514, 0.3864], ["Lu", 0.9391, 0.0786, 0.0815], ["O", 0.5389, 0.7934, 0.4912]]}, "structure_after_r2scan": {"lattice_angstrom": [[11.378, -0.212, -0.158], [-0.212, 11.421, 0.145], [-0.158, 0.145, 11.266]], "sites_fractional": [["Lu", 0.7162, 0.6895, 0.6022], ["O", 0.6054, 0.1419, 0.8826], ["O", 0.8959, 0.6073, 0.6236], ["Lu", 0.2499, 0.2716, 0.0097], ["Si", 0.4486, 0.1122, 0.4525], ["O", 0.7202, 0.5341, 0.1314], ["O", 0.3711, 0.7772, 0.9445], ["Si", 0.5925, 0.7379, 0.3662], ["O", 0.0618, 0.4417, 0.2356], ["O", 0.0186, 0.7176, 0.2505], ["O", 0.2811, 0.6784, 0.6292], ["O", 0.0214, 0.2331, 0.1709], ["O", 0.3662, 0.4175, 0.6802], ["O", 0.9244, 0.1157, 0.6793], ["Si", 0.9572, 0.36, 0.1633], ["Lu", 0.0509, 0.4499, 0.8699], ["Si", 0.4226, 0.3324, 0.7895], ["O", 0.9305, 0.4239, 0.0362], ["Lu", 0.5001, 0.1076, 0.7218], ["Lu", 0.1885, 0.2145, 0.3012], ["O", 0.5912, 0.8943, 0.1187], ["Lu", 0.42, 0.5039, 0.2588], ["Lu", 0.6931, 0.2084, 0.2837], ["Si", 0.328, 0.9, 0.8901], ["O", 0.312, 0.0967, 0.4067], ["O", 0.3029, 0.1492, 0.1545], ["O", 0.9374, 0.9951, 0.8943], ["Si", 0.9448, 0.7791, 0.143], ["O", 0.9896, 0.7622, 0.4711], ["O", 0.1669, 0.444, 0.0254], ["O", 0.1804, 0.9086, 0.8867], ["O", 0.5306, 0.1032, 0.3376], ["Lu", 0.0907, 0.0797, 0.8235], ["Lu", 0.3942, 0.8255, 0.6043], ["O", 0.4662, 0.224, 0.5332], ["Si", 0.715, 0.9042, 0.1943], ["O", 0.6874, 0.6417, 0.41], ["O", 0.8849, 0.3798, 0.6032], ["O", 0.1185, 0.1151, 0.0056], ["Si", 0.6058, 0.4471, 0.0999], ["Lu", 0.8066, 0.5706, 0.9634], ["O", 0.8088, 0.8025, 0.1733], ["Lu", 0.9951, 0.8014, 0.8745], ["Lu", 0.0913, 0.6604, 0.6495], ["Si", 0.6638, 0.2174, 0.9893], ["Si", 0.2597, 0.9626, 0.3571], ["O", 0.3628, 0.9979, 0.9911], ["Lu", 0.2862, 0.5237, 0.5341], ["O", 0.643, 0.6877, 0.9491], ["O", 0.2672, 0.8759, 0.4686], ["Si", 0.1865, 0.4731, 0.165], ["Lu", 0.0255, 0.414, 0.4744], ["Lu", 0.201, 0.9787, 0.1028], ["O", 0.0151, 0.8977, 0.0997], ["Lu", 0.5502, 0.3936, 0.5624], ["O", 0.7624, 0.1027, 0.4216], ["O", 0.681, 0.0937, 0.6514], ["O", 0.7842, 0.0292, 0.1892], ["O", 0.913, 0.5503, 0.3803], ["O", 0.1435, 0.1135, 0.6331], ["O", 0.4806, 0.0037, 0.5452], ["O", 0.8628, 0.4658, 0.8155], ["O", 0.3847, 0.9384, 0.7622], ["O", 0.0676, 0.6362, 0.8315], ["O", 0.3953, 0.3553, 0.9239], ["O", 0.4449, 0.5007, 0.4461], ["O", 0.0165, 0.8393, 0.6828], ["O", 0.6051, 0.1726, 0.1125], ["O", 0.4935, 0.5282, 0.0785], ["O", 0.2011, 0.3429, 0.461], ["Si", 0.8354, 0.4868, 0.6751], ["O", 0.8099, 0.7255, 0.8122], ["O", 0.842, 0.3415, 0.2462], ["Si", 0.9489, 0.8645, 0.5567], ["Si", 0.6795, 0.7774, 0.8392], ["O", 0.8065, 0.8591, 0.5662], ["O", 0.5092, 0.6868, 0.2611], ["O", 0.582, 0.3845, 0.2306], ["O", 0.3387, 0.9257, 0.245], ["O", 0.667, 0.8637, 0.3293], ["O", 0.1175, 0.4627, 0.6473], ["O", 0.3482, 0.2054, 0.7633], ["O", 0.688, 0.3375, 0.4428], ["O", 0.6946, 0.503, 0.6453], ["O", 0.5517, 0.3122, 0.7398], ["O", 0.6503, 0.3627, 0.995], ["Lu", 0.744, 0.4868, 0.3232], ["Lu", 0.6654, 0.9683, 0.5004], ["O", 0.8027, 0.1827, 0.9795], ["O", 0.9916, 0.9879, 0.4981], ["O", 0.2602, 0.5866, 0.2055], ["O", 0.1227, 0.5929, 0.4431], ["Lu", 0.2091, 0.2909, 0.6578], ["O", 0.143, 0.0161, 0.2897], ["Lu", 0.7767, 0.0634, 0.8202], ["Lu", 0.5033, 0.7223, 0.0612], ["Si", 0.0154, 0.1082, 0.5678], ["Lu", 0.4641, 0.0455, 0.1494], ["O", 0.2749, 0.365, 0.2056], ["O", 0.9359, 0.6941, 0.0303], ["O", 0.5957, 0.7605, 0.7203], ["O", 0.9897, 0.2191, 0.4796], ["Lu", 0.7946, 0.2189, 0.5569], ["O", 0.127, 0.2794, 0.8325], ["O", 0.6884, 0.9124, 0.8711], ["Si", 0.0111, 0.657, 0.3803], ["Lu", 0.9362, 0.0798, 0.0757], ["O", 0.5449, 0.7809, 0.4919]]}, "run_times": ["r²SCAN and HSE06 on the channel's crystal in our DFT code (4 atoms): 11 s on 16 vCPUs (Intel Xeon).", "melt, quench and vibrations of the glass with PET-MAD, 6 runs (108 atoms): 1,813 to 1,977 s each on 4 vCPUs (AMD EPYC, Intel Xeon).", "r²SCAN relaxation of the glass in our DFT code, 6 runs (108 atoms): 291 to 791 s each on 16 vCPUs (AMD EPYC).", "levels of the glass in our DFT code, once with HSE06 and twice with dielectric-dependent PBE0, 6 runs (108 atoms): 370 to 721 s each on 16 vCPUs (AMD EPYC, Intel Xeon).", "melt and quench of the insulator on the channel with PET-MAD, 10 runs (285 atoms): 726 to 1,690 s each on 16 vCPUs (AMD EPYC, Intel Xeon).", "r²SCAN relaxation of the stack in our DFT code, 10 runs (375 atoms): 449 to 918 s each on 16 vCPUs (AMD EPYC, Intel Xeon)."]}